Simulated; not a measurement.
{"material": "amorphous Hf₀.₈Al₀.₂O₁.₉ on Ge", "family": "amorphous insulators on silicon, germanium and other cubic channels", "design": {"channel": "Ge", "host": "Hf", "guest": "Al", "share": 0.2, "nitrogen": 0}, "what": "band alignment of amorphous Hf₀.₈Al₀.₂O₁.₉ and Ge(001), as the mean of 10 stacks", "method": "A stack is periodic, with two abrupt interfaces on Ge(001), and has no native oxide, interlayer, hydrogen or fixed charge. The insulator has just enough extra anions to take the electrons of the faces' cut bonds. The insulator was melted and quenched between the faces by the learned potential PET-MAD, with every mass set to 25 u, under restraints that keep the channel whole, its back bonds free of anions, the anions apart and the film unpolarised. Then r²SCAN relaxed it for up to about eight steps at one k-point, with the channel's inner planes held, and lined up the two sides by the potentials at their atoms. The insulator's edges are medians over 6 cells of the glass alone, which PET-MAD quenched and r²SCAN relaxed. They are from PBE0 with 1/ε∞ of exact exchange, in one snapshot of PET-MAD's zero-point and 300 K vibrations. The channel's edges are HSE06's at r²SCAN's lattice, with the valence edge raised as spin–orbit coupling raises r²SCAN's. The code is our DFT code, but for the channel's lattice and spin–orbit shift and the glass's ε∞, which are VASP's. The optical permittivity is from r²SCAN in VASP.", "check_against_measurements": {"summary": "This method failed its check, against internal photoemission from one group on 12 channels and photoemission from seven groups on silicon. Between channels, a change in the insulator's conduction edge over the channel's valence edge was 0.68 eV off (root mean square), where 0.5 was allowed and predicting no change gives 0.70. A change of insulator was 0.69 eV off for electrons, against 0.64, and 0.87 for holes, against 0.92. Without silica, both were about twice as far off as predicting no change. Against internal photoemission, the conduction edges of insulators other than silica lay 0.5 eV too low on silicon, on average, and 0.5 eV too high on germanium. Barriers for holes were 0.7 eV too high on average, and Al₂O₃'s and HfO₂'s on silicon 0.9 to 2.3 eV too high. Nine of the alloy channels weren't compared, SiGe among them. The channel's gap, which the barrier for electrons subtracts, is unchecked, as are the density, the permittivity and the bonds.", "properties": {}}, "caveats": ["The potential feels no long-range field, and it sets where the ions near the interface end up, and so the interface's dipole. Melting eight pairs again in r²SCAN moved their mean barriers by up to 0.7 eV, and the standard errors leave that out.", "A stack has a gap if r²SCAN gives it over 0.3 eV at its one k-point. The others are averaged in, and the mean is unsound if they are the majority.", "By our own rule, a cell is partly crystallised if its cations' strongest Bragg peak is over half a perfect crystal's. Glassy ones have 0.15 to 0.4 of it, and some lie between.", "The hybrid's gaps of these glasses can miss those of real films by about 2 eV either way. Silica's is 9.9 eV against a measured 8.9 (Afanas'ev and Stesmans, 2000)."], "against_photoemission": "This very pair wasn't compared. In the check's HfO₂ on Ge, the insulator's conduction edge over the channel's valence edge is 0.52 eV above one group's measured value, and the barrier for holes is within 0.1 eV of what follows from that group's gap of the insulator. This design may miss by another amount.", "percent_of_stacks_with_a_gap": 90.0, "channel_gap_ev": 0.618, "values": {"electron_barrier_ev": 2.818, "hole_barrier_ev": 2.953, "insulator_gap_ev": 6.39, "density_g_cm3": 7.823, "optical_permittivity": 3.777}, "standard_errors_of_sampling": {"electron_barrier_ev": 0.121, "hole_barrier_ev": 0.127, "insulator_gap_ev": 0.086, "density_g_cm3": 0.069, "optical_permittivity": 0.037}, "standard_deviation_between_stacks_ev": 0.36, "with_the_glass_edges_from": {"r2scan": {"electron_barrier_ev": 2.059, "hole_barrier_ev": 1.924}, "hse06": {"electron_barrier_ev": 2.434, "hole_barrier_ev": 2.647}, "dielectric_dependent_pbe0_at_rest": {"electron_barrier_ev": 2.848, "hole_barrier_ev": 3.112}}, "partly_crystallised_but_counted_with_the_rest": {"stacks": "0 of 10", "cells_of_the_glass": "0 of 6"}, "definitions": "The barrier for holes is the channel's valence edge less the insulator's, and that for electrons is the insulator's conduction edge less the channel's. By our own rule, the glass's valence edge passes over one filled level for every 20 anions, which in oxides usually puts it 0.2 to 0.7 eV under the highest, and with nitrogen can put it further. Its conduction edge passes over up to as many empty levels that are spread over fewer than ten atoms.", "run_times": ["r²SCAN and HSE06 on the channel's crystal in our DFT code (8 atoms): 44 s on 16 vCPUs (Intel Xeon).", "melt, quench and vibrations of the glass with PET-MAD, 6 runs (116 atoms): 1,861 to 2,797 s each on 4 vCPUs (AMD EPYC).", "r²SCAN relaxation of the glass in our DFT code, 6 runs (116 atoms): 190 to 754 s each on 16 vCPUs (AMD EPYC, Intel Xeon).", "levels of the glass in our DFT code, once with HSE06 and twice with dielectric-dependent PBE0, 6 runs (116 atoms): 586 to 992 s each on 16 vCPUs (AMD EPYC, Intel Xeon).", "melt and quench of the insulator on the channel with PET-MAD, 10 runs (220 atoms): 719 to 1,246 s each on 16 vCPUs (AMD EPYC, Intel Xeon).", "r²SCAN relaxation of the stack in our DFT code, 10 runs (220 atoms): 280 to 566 s each on 16 vCPUs (AMD EPYC, Intel Xeon)."]}